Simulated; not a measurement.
{"material": "amorphous Si₇₅Al₁₇Ge₈ oxide", "family": "silicate glasses and oxynitrides", "design": {"base": "Si", "second": "Al", "second_percent": 17, "third": "Ge", "third_percent": 8, "fourth": null, "fourth_percent": 0, "nitrogen": 0}, "nominal_atomic_percent": {"Al": 5.83, "Ge": 2.74, "O": 65.69, "Si": 25.73}, "method": "One cell of this glass, which learned potentials quenched from the melt and DFT then relaxed. One cell's values scatter about the glass's. Springs kept the hot anions from pairing. So fast a quench leaves more disorder than a real glass has, and the composition may really crystallise or unmix. VASP then calculated the cells in r²SCAN+rVV10 at one k-point, without spin. A cell counts as relaxed if no force is over 0.15 eV/Å. A learned potential proposes how the ions follow a strain or a field, and directions in which it slides are pinned. That can leave one cell's modulus a fifth too high. The moduli are Voigt's averages, an upper bound. Neighbours are counted within 1.32 times the cation's usual distance to its three nearest anions, and their means are over the cations. The mean bond length averages each kind of bond's median. The formation energy is from the elements' crystals and molecules, whose runs had their own cutoff and k-meshes, with no correction. The electrons' responses are plain r²SCAN's. The spectrum is of independent electrons on a finer mesh, with the empty bands raised by HSE06's shift. Tauc's line is fitted where α is 30,000 to 200,000 per cm, and no gap is given where it ends well below the cells' lowest transitions. The index is at 633 nm, from ε∞ in a finite field, with that spectrum's dispersion.", "check_against_measurements": {"summary": "Against measurements on dense films and bulk glasses of oxides and oxynitrides, this method's mean error, and its root-mean-square error in a change, were: density 1% low and 5% (45 cases); Young's modulus 18% low and 21% (29 cases); index 1% high and 3% (34 cases); dielectric constant κ 3% low and 37% (76 cases); Tauc gap 13% low and 23% (31 cases, and 1 with no value). Over amorphous materials of all sorts, they were 1% high and 2% for 50 bond lengths, and 1% high and 13% for 53 coordination numbers. No formation energy or thermal conductivity was compared.", "properties": {"density": {"bar": "met", "least_change_taken_as_resolved": "12%"}, "Young's modulus": {"bar": "missed, with an error in a change of 21% (23% among films), against a bar of 11% and 64% for predicting no change", "least_change_taken_as_resolved": "26%"}, "refractive index": {"bar": "missed, with an error in a change of 4.1% among films, against a bar of 3.5% and 19% for predicting no change", "least_change_taken_as_resolved": "7%"}, "dielectric constant κ": {"bar": "missed, with an error in a change of 37% (45% among films), against a bar of 15% and 90% for predicting no change", "least_change_taken_as_resolved": "57%"}, "Tauc gap": {"bar": "missed, with an error in a change of 23%, against a bar of 9% and 39% for predicting no change", "least_change_taken_as_resolved": "26%"}, "mean bond length": {"bar": "missed, with an error in a change of 2.7% among films, against a bar of 2% and 22% for predicting no change", "least_change_taken_as_resolved": "4%"}, "mean coordination number": {"bar": "missed, with an error in a change of 13% (15% among films), against a bar of 10% and 69% for predicting no change", "least_change_taken_as_resolved": "17%"}}}, "atoms_in_the_cell": {"Al": 6, "Ge": 3, "O": 67, "Si": 26}, "density_g_per_cm3": 2.502, "youngs_modulus_gpa": 70.821, "mean_coordination": 4.0, "mean_bond_length_angstrom": 1.65, "formation_energy_ev_per_atom": -2.874, "bulk_modulus_gpa": 43.981, "shear_modulus_gpa": 28.751, "failures": [], "structure_from_the_learned_potential": {"cubic_cell_side_angstrom": 11.31, "positions_angstrom": {"Al": [[9.002, 3.048, 4.119], [10.078, 6.402, 8.121], [9.55, 3.406, 9.524], [3.146, 9.64, 9.912], [9.714, 5.378, 3.039], [2.503, 4.419, 10.328]], "Ge": [[1.9, 1.317, 6.153], [0.607, 5.381, 1.09], [5.313, 4.138, 2.456]], "O": [[10.509, 4.105, 4.191], [2.13, 4.359, 8.608], [10.131, 10.637, 5.871], [10.402, 5.991, 1.62], [3.765, 4.841, 2.288], [7.837, 3.548, 5.257], [0.33, 8.85, 6.913], [2.449, 2.139, 2.283], [2.967, 9.094, 4.152], [1.536, 10.618, 2.616], [8.693, 9.233, 1.7], [5.865, 1.52, 5.313], [6.534, 10.449, 4.707], [6.67, 10.838, 1.299], [9.186, 9.441, 10.434], [3.67, 2.636, 4.514], [0.665, 6.581, 7.948], [10.554, 4.708, 8.62], [0.504, 3.622, 1.467], [1.021, 2.32, 5.041], [6.44, 4.528, 1.036], [6.513, 8.316, 0.5], [3.851, 0.23, 3.427], [4.501, 8.561, 10.133], [7.743, 8.288, 5.36], [0.773, 0.975, 0.743], [7.512, 2.11, 1.361], [6.175, 6.335, 10.253], [9.203, 7.048, 9.409], [5.312, 3.897, 6.191], [6.994, 8.571, 9.234], [3.675, 1.627, 6.816], [5.099, 2.411, 2.375], [11.151, 9.851, 0.835], [7.001, 5.921, 6.012], [8.651, 3.968, 2.539], [2.686, 7.714, 6.452], [2.086, 8.702, 8.879], [6.132, 3.614, 10.022], [5.118, 8.249, 5.324], [1.305, 1.412, 7.753], [9.09, 0.244, 0.553], [6.073, 4.817, 3.823], [10.74, 2.147, 9.48], [2.342, 2.851, 11.027], [6.431, 8.632, 2.998], [8.88, 3.897, 11.11], [7.904, 0.483, 6.536], [3.471, 6.577, 4.219], [9.501, 6.572, 6.543], [10.85, 10.954, 8.405], [1.196, 5.506, 10.807], [5.6, 1.754, 8.362], [6.979, 1.072, 10.4], [8.14, 2.8, 8.682], [8.78, 6.34, 4.044], [4.061, 4.977, 10.859], [5.397, 10.901, 7.011], [2.357, 10.201, 0.058], [10.174, 1.716, 6.911], [1.77, 4.651, 4.101], [1.7, 6.321, 2.144], [3.665, 11.121, 9.012], [9.326, 1.401, 4.405], [9.148, 9.103, 7.83], [2.035, 11.143, 5.3], [0.63, 4.466, 6.436]], "Si": [[5.95, 7.976, 10.335], [1.197, 10.729, 1.009], [6.467, 0.15, 5.923], [10.444, 9.866, 7.262], [4.686, 2.489, 5.755], [1.548, 8.023, 7.579], [5.618, 4.93, 10.741], [4.568, 0.567, 8.001], [0.804, 4.893, 7.971], [7.54, 0.692, 0.564], [6.782, 2.299, 9.341], [7.063, 9.268, 1.652], [2.678, 5.635, 3.203], [8.313, 6.783, 5.509], [8.606, 8.535, 9.255], [11.046, 1.24, 8.22], [0.66, 3.895, 4.943], [7.992, 3.609, 1.072], [3.555, 7.929, 5.09], [3.762, 1.806, 3.084], [6.589, 4.529, 5.354], [9.364, 0.758, 5.87], [1.495, 2.401, 0.979], [2.565, 10.602, 3.829], [9.591, 9.999, 0.569], [6.443, 8.849, 4.598]]}}, "structure_relaxed_by_dft": {"cubic_cell_side_angstrom": 11.313, "positions_angstrom": {"Al": [[9.009, 3.051, 4.112], [10.092, 6.399, 8.128], [9.555, 3.407, 9.523], [3.143, 9.652, 9.915], [9.712, 5.387, 3.036], [2.501, 4.399, 10.323]], "Ge": [[1.903, 1.333, 6.143], [0.608, 5.381, 1.085], [5.314, 4.14, 2.459]], "O": [[10.507, 4.114, 4.186], [2.139, 4.346, 8.601], [10.137, 10.64, 5.87], [10.397, 5.992, 1.61], [3.766, 4.842, 2.285], [7.851, 3.55, 5.259], [0.333, 8.851, 6.928], [2.456, 2.145, 2.277], [2.979, 9.1, 4.166], [1.542, 10.612, 2.618], [8.693, 9.227, 1.704], [5.862, 1.523, 5.301], [6.527, 10.45, 4.7], [6.669, 10.835, 1.314], [9.184, 9.45, 10.441], [3.663, 2.644, 4.52], [0.671, 6.577, 7.951], [10.561, 4.703, 8.615], [0.496, 3.623, 1.476], [1.012, 2.324, 5.026], [6.441, 4.527, 1.03], [6.52, 8.308, 0.504], [3.85, 0.235, 3.44], [4.507, 8.586, 10.147], [7.751, 8.299, 5.373], [0.752, 0.974, 0.771], [7.513, 2.115, 1.374], [6.159, 6.34, 10.256], [9.216, 7.055, 9.413], [5.319, 3.9, 6.198], [6.998, 8.569, 9.239], [3.683, 1.628, 6.816], [5.106, 2.408, 2.384], [11.148, 9.852, 0.84], [7.012, 5.925, 6.02], [8.65, 3.98, 2.54], [2.685, 7.714, 6.455], [2.092, 8.694, 8.89], [6.149, 3.621, 10.02], [5.125, 8.242, 5.336], [1.309, 1.434, 7.745], [9.087, 0.243, 0.567], [6.081, 4.818, 3.826], [10.749, 2.152, 9.485], [2.322, 2.838, 11.026], [6.436, 8.618, 3.007], [8.883, 3.89, 11.11], [7.908, 0.486, 6.526], [3.467, 6.583, 4.214], [9.51, 6.581, 6.554], [10.864, 10.965, 8.402], [1.19, 5.487, 10.796], [5.599, 1.751, 8.38], [6.977, 1.071, 10.418], [8.15, 2.788, 8.686], [8.784, 6.345, 4.05], [4.056, 4.951, 10.864], [5.401, 10.912, 7.009], [2.35, 10.215, 0.055], [10.181, 1.719, 6.906], [1.766, 4.66, 4.089], [1.701, 6.333, 2.129], [3.652, 11.12, 9.001], [9.332, 1.401, 4.39], [9.15, 9.119, 7.838], [2.028, 11.153, 5.3], [0.636, 4.469, 6.428]], "Si": [[5.95, 7.982, 10.341], [1.188, 10.732, 1.017], [6.47, 0.154, 5.913], [10.449, 9.873, 7.264], [4.691, 2.495, 5.755], [1.552, 8.018, 7.585], [5.615, 4.928, 10.74], [4.567, 0.569, 8.001], [0.81, 4.884, 7.966], [7.535, 0.693, 0.582], [6.788, 2.294, 9.349], [7.064, 9.261, 1.663], [2.677, 5.644, 3.193], [8.322, 6.79, 5.516], [8.611, 8.54, 9.261], [11.057, 1.251, 8.218], [0.657, 3.902, 4.93], [7.995, 3.613, 1.074], [3.56, 7.926, 5.096], [3.762, 1.81, 3.088], [6.6, 4.531, 5.36], [9.371, 0.761, 5.859], [1.484, 2.398, 0.987], [2.567, 10.602, 3.835], [9.589, 10.001, 0.577], [6.446, 8.846, 4.607]]}}, "run_times": ["melt and quench on the learned potential PET-MAD-S 1.6 (with VASP's single points, to correct its pressure), 6 runs (99 to 102 atoms): 4,592 to 7,268 s each on 4 vCPUs (AMD EPYC, Intel Xeon).", "r²SCAN+rVV10 relaxation in VASP, 6 runs (99 to 102 atoms): 471 to 1,188 s each on 16 vCPUs (AMD EPYC, Intel Xeon).", "r²SCAN response to a field in VASP, 4 runs (99 to 102 atoms): 878 to 2,991 s each on 16 vCPUs (AMD EPYC, Intel Xeon).", "r²SCAN+rVV10 force constants in VASP, 4 runs (99 to 102 atoms): 1,044 to 2,287 s each on 16 vCPUs (AMD EPYC, Intel Xeon).", "r²SCAN+rVV10 elastic constants in VASP, 6 runs (99 to 102 atoms): 1,814 to 2,762 s each on 16 vCPUs (AMD EPYC, Intel Xeon).", "HSE06 levels in VASP, 4 runs (99 to 102 atoms): 152 to 215 s each on 16 vCPUs (AMD EPYC, Intel Xeon).", "r²SCAN optical spectrum in VASP, 4 runs (99 to 102 atoms): 567 to 1,189 s each on 16 vCPUs (AMD EPYC, Intel Xeon).", "r²SCAN response to a field in VASP (again, by damped steps, as the Born charges had missed their sum rule), 2 runs (102 atoms): 2,845 to 2,928 s each on 16 vCPUs (AMD EPYC)."]}